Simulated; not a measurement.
{"formula": "Ti3Mn2Au", "space_group": "P4/mmm", "property": "magnetic ground state among collinear orders", "method": {"name": "r²SCAN", "program": "our DFT code", "known_error": "On metals of V to Ni other than oxides and halides in our tests, it told rightly whether a magnet has a net moment or is an antiferromagnet in 82 of 96, made strong magnets' net moments 14% too large on average, and gave moments to 13 of 22 that have no magnetic order. Its competing phases and elements may have used any of our builds. Put on one zero, their energies agreed within 0.13 meV per atom in nine of ten, but about one magnetic run in fifty ended in another state."}, "notes": ["The moments are spins alone, and a site's is that within a sphere whose radius is about 0.4 of its atom's shortest bond.", "A label such as Ti1 counts that element's sites, in the structure's order.", "The values with spin–orbit coupling rest on a further run, with no atom moved and the spins started along c. All the others leave it out.", "Plain r²SCAN's moments in the antiferromagnetic metals that we tested were about right where the measured ones are large, but 1 to 2 μB too high where those are about 2 μB or less. Plain r²SCAN also gives moments, small or large, to many metals that have no magnetic order."], "caution": "Some of these results are doubtful; see the notes after them.", "values": {"magnetic_order": "antiferromagnetic", "kind_of_order_is_decided_in_this_method": true, "net_moment_μB_per_formula_unit": 0.0, "site_moments_μB": {"Ti1": [1.08, -1.08], "Ti2": [0.81, -0.81], "Mn": [2.77, -2.77]}, "with_spin_orbit": {"sizes_of_spin_moments_μB": {"Ti": {"from": 0.8, "to": 1.07}, "Mn": 2.79}}, "without_it_on_the_same_k_points": {"sizes_of_spin_moments_μB": {"Ti": {"from": 0.8, "to": 1.07}, "Mn": 2.8}}, "list_of_orders": [{"order": "the ground state's order (spins opposed in all of the Mn–Ti1 pairs at 2.65 Å, none of the Mn–Mn pairs at 3.10 Å and all at 6.92 Å)", "energy_meV_per_magnetic_atom": -17.3}, {"order": "spins opposed in all of the Mn–Ti1 pairs at 2.65 Å, none of the Mn–Mn pairs at 3.10 Å and none at 6.92 Å", "energy_meV_per_magnetic_atom": 0}, {"order": "spins opposed in all of the Mn–Mn pairs at 3.10 Å and all at 6.92 Å (no moment on Ti)", "energy_meV_per_magnetic_atom": 144}]}, "structure": {"cell": {"a": 3.036, "c": 10.021}, "sites": [["Ti", "1a", 0, 0, 0], ["Ti", "2g", 0, 0, 0.313], ["Mn", "2h", 0.5, 0.5, 0.1548], ["Au", "1d", 0.5, 0.5, 0.5]], "relaxed_in": "r²SCAN", "starting_structure": "a calculated one from the Open Quantum Materials Database"}, "ground_state": {"method": "r²SCAN", "program": "our DFT code", "energy_above_hull_meV_per_atom": 42}, "repeats": [{"of": "relaxation and ground state", "report": ["VASP relaxed Ti₃Mn₂Au again in r²SCAN, from our DFT code's structure but with its own starting spins, with VASP's own PAW files and energies of the elements. Our DFT code's values are in brackets.", "It has space group P4/mmm, with a = 3.050 Å (3.036 Å), c = 9.986 Å (10.021 Å), and no atom shifted by more than 0.013 Å within the cell.", "Formation energy: −0.243 eV per atom (−0.245).", "Volume: 15.49 Å³ per atom (15.40).", "Gap: 0.00 eV (0.00).", "Net moment: 0.00 μB per formula unit (0.00).", "Largest site moment: 2.86 μB (2.77).", "Magnetism: antiferromagnetic, with no net moment. Spins are parallel out to 6.84 Å, and opposed in all of the Mn–Mn pairs at 6.89 Å and in none at 7.49 Å. The spins form (001) layers 3.1 to 6.9 Å apart, two up and two down. The moments within atomic spheres, whose radii are about 0.4 of each atom's shortest bond and so grow with it, are Ti1 ±1.09, Ti2 ±0.81, Mn ±2.86 μB.", "This is the lowest state found from 11 collinear starts (three more did not converge). On the structure relaxed from parallel spins, rougher runs with fewer k-points give the states these energies in meV per Mn, by the share of pairs that are opposed: this order (all of Mn–Ti1 at 2.66 Å, none of Mn–Mn at 3.06 Å, none at 3.09 Å, all at 6.80 Å and none at 6.85 Å), −9.2; all of Mn–Ti1 at 2.66 Å, none of Mn–Mn at 3.06 Å, none at 3.09 Å, none at 6.80 Å and none at 6.85 Å, 0; none of Mn–Mn at 3.06 Å, all at 3.09 Å, all at 6.80 Å and 1/3 at 6.85 Å (no moment on Ti), +160. With each relaxed and with the full k-points, this state lies 17.0 meV per Mn below the state that parallel spins led to. Some spins of a parallel start turned over by themselves, so there is no relaxed parallel state to compare with. The list leaves out further states, from +319 up."], "run_times": {"this_calculation": ["VASP, r²SCAN single point, 12 runs: from 82 s (6 atoms, 50 k-points, spin-polarised, light settings) to 3.7 h (12 atoms, 192 k-points, spin-polarised, light settings) on 4 vCPUs, summing to 7.3 h.", "VASP, r²SCAN single point, 5 runs (12 atoms, spin-polarised): from 51 min (192 k-points, light settings) to 2.7 h (200 k-points, light settings) on 16 vCPUs, summing to 9.5 h.", "The learned potential PET-OMat, finite-difference Hessian to precondition DFT's relaxation, 9 runs: from 7 s to 11 s (both of those: 12 atoms) on 4 vCPUs, summing to 87 s.", "VASP, r²SCAN relaxation, 8 runs: from 5.9 min (6 atoms, 486 k-points, 3 steps) to 4.3 h (12 atoms, 100 k-points, spin-polarised, 6 steps) on 16 vCPUs, summing to 14 h.", "VASP, r²SCAN relaxation (6 atoms, 196 k-points, 6 steps): 12 min on 4 vCPUs (AMD EPYC).", "VASP, r²SCAN single point, with its SCF unconverged, 4 runs (12 atoms, spin-polarised, light settings): from 1.9 h (200 k-points) to 4.4 h (192 k-points) on 16 vCPUs, summing to 12 h.", "VASP, r²SCAN single point, with its SCF unconverged, 2 runs (12 atoms, 200 k-points, spin-polarised, light settings): 5.0 to 5.6 h each on 4 vCPUs.", "VASP, check of an input that wasn't run, unfinished, 3 runs: 1 to 3 s each on 16 vCPUs, summing to 6 s.", "VASP, check of an input that wasn't run, unfinished: 2 s on 4 vCPUs (AMD EPYC).", "VASP, r²SCAN relaxation, with its SCF unconverged (12 atoms, 100 k-points, spin-polarised): 93 min on 16 vCPUs (AMD EPYC).", "VASP, r²SCAN single point with band energies (12 atoms, 242 k-points, bands at 77 k-points, spin-polarised): 53 min on 16 vCPUs (AMD EPYC).", "Together these used 671 vCPU-hours."]}}], "notes_on_the_results": {"notes": ["By their coarse meshes of k-points, the list's energies can be several meV off.", "Spins are parallel out to 6.82 Å, and opposed in all of the Mn–Mn pairs at 6.92 Å and in none at 7.46 Å. The spins form (001) layers 3.1 to 6.9 Å apart, two up and two down.", "This is the lowest state found from 23 collinear starts. The list's distances and energies, per Mn, are from rougher runs with fewer k-points, on one structure close to the final one. With the two compared states relaxed and with the full k-points, this state lies 7.5 meV per Mn below the state without moments."]}}